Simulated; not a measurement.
{"formula": "BiTaO4", "space_group": "Pnna", "property": "the gap in a hybrid that is tuned to an exact condition in this crystal", "method": {"name": "an optimally tuned hybrid, starting from the crystal as relaxed in r²SCAN", "program": "Our DFT code; Quantum ESPRESSO 7.5 and the patched development version 8.0dev_s227 for the tuning; Wannier90 4.0.3", "run_in": "an optimally tuned hybrid with spin–orbit coupling", "in_general": "It is a PBE-based variant of Wing et al.'s hybrid (arXiv:2012.03278). Exact exchange has a share 1/ε∞ at long range. At short range it is tuned until removing an electron from a valence Wannier function costs its level's depth. Elements beyond Ni bring spin–orbit coupling. On 16 simple solids' measured cells, ours missed measured gaps by 0.13 eV on average, 0.4 at worst, allowing for omitted zero-point motion. Quantum ESPRESSO gives the energies, Wannier90 the function, pydefect the images' term and our DFT code the bands. Our own scripts find the share and the function's level and spread, and take spin–orbit coupling and off-mesh edges from a simpler hybrid.", "caveats": ["With r²SCAN's permittivity in place of a hybrid's, this version's gaps lay 0.1 eV under the published method's on average in 16 solids, and 0.3 eV under at most."]}, "notes": ["The crystal as relaxed in r²SCAN was calculated, with no atom moved, in a hybrid based on PBE whose share of exact exchange changes smoothly with the distance between electrons, from one value to another, and is half-way at 1.3 Å. That distance, set by a range parameter of 0.2 per bohr, is held fixed. Quantum ESPRESSO and Wannier90 tuned the share, and our DFT code gave the bands.", "The share at short range was tuned on a Wannier function of the topmost isolated valence bands (12 per formula unit), the one whose mean level was highest in a first trial. Its centre is at O, and its spread is 1.15 Å².", "None of the solids behind this hybrid's stated error has an element beyond Ba, so its error here may be larger."], "values": {"band_gap_by_the_optimally_tuned_hybrid_in_eV": 4.58, "excess_of_the_least_direct_gap_over_the_band_gap_by_the_optimally_tuned_hybrid_in_eV": 0, "tuned_share_of_exact_exchange_at_short_range_in_%": 23.6, "spread_of_the_Wannier_function_that_it's_tuned_on_in_Å²": 1.15}, "structure": {"cell": {"a": 5.66, "b": 11.8, "c": 4.984}, "sites": [["Bi", "4c", 0.25, 0, 0.2209], ["Ta", "4d", 0.6363, 0.25, 0.25], ["O", "8e", 0.0848, 0.0977, 0.9123], ["O", "8e", 0.1435, 0.6959, 0.0059]], "relaxed_in": "r²SCAN", "starting_structure": "a measured one from the Crystallography Open Database"}, "notes_on_the_results": {"notes": ["At long range the share is 18.7%, the inverse of the electronic permittivity, which by perturbation theory in r²SCAN is 5.35, the mean of the principal values 5.20, 5.36 and 5.50.", "In exact theory, taking an electron out of the highest filled level costs just that level's depth. A solid's bands are too spread out to show whether a hybrid obeys this, so it is asked of the function. In a cell of 96 atoms, with 0.35 eV added for the hole's periodic images, taking the electron out cost 0.03 eV more than the depth at a share of 23%, and 0.14 eV less than the depth at a share of 27%. A straight line through those gives the tuned share, 23.6%. An error of a tenth in the images' term would move that by 0.9 points.", "Band gap in the tuned hybrid, with spin–orbit coupling: 4.58 eV, direct, at Γ. Without the coupling the band gap is 4.86 eV, and indirect."]}, "run_times": {"this_calculation": ["Our DFT code, r²SCAN DFPT permittivity and Born charges with their ground state (24 atoms, 24 k-points, 6×6×6 k-mesh for the field's response in a reduced basis): 1.8 min on 16 vCPUs (AMD EPYC).", "pydefect, image-charge correction: 3 s on 4 vCPUs (Intel Xeon).", "Our DFT code, PBE-based global hybrid single point with band energies (24 atoms, 18 k-points, bands at 7 k-points): 84 s on 16 vCPUs (AMD EPYC).", "Our DFT code, range-separated hybrid single point (24 atoms, 18 k-points): 62 s on 16 vCPUs (Intel Xeon).", "Our DFT code, PBE-based global hybrid+SOC single point with band energies (24 atoms, 18 k-points, bands at 1 k-point): 4.2 min on 32 vCPUs (AMD EPYC)."]}}